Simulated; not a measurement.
{"formula": "CsMgVBr6", "space_group": "C2", "property": "effective masses", "method": {"name": "r²SCAN+U+rVV10 without spin–orbit coupling or phonons, as the bare bands' conductivity masses, averaged over each edge's carriers at 300 K", "program": "The DFT code and BoltzTraP2 26.3.1"}, "notes": ["A carrier's mass is the harmonic mean over directions.", "The distance to the next band is the least at one k-point, among the states within 0.1 eV of the edge.", "A density-of-states mass is that of one band with both spins which would hold as many carriers.", "The moments are held in their order, which a real crystal may have lost at 300 K. Another order, even of nearly the same energy, can halve or double a heavy mass.", "Values are capped at 50 mₑ. A heavier mass is only rough, and the interpolation's noise can make it far too light.", "These masses can depend strongly on the U, and with the same U two codes differed by a quarter in one of our tests. Real carriers in such a crystal may hop as small polarons, which are left out.", "Coordinates of k are in the reciprocal axes of the conventional cell.", "The remaining notes are on the crystal's structure and ground state.", "The crystal's structure is within 0.1 Å of space group P312.", "In our tests on five chlorides and bromides, the gap in r²SCAN with a U was up to 1.5 eV too narrow.", "r²SCAN+U+rVV10 can choose the wrong magnetic order, or give one to a crystal that really has none.", "With a U, an order of the d orbitals can distort a crystal far more than it really does."], "caution": "Some of these results are doubtful; see the notes after them.", "structure": {"cell": {"a": 6.708, "b": 11.632, "c": 8.132, "beta": 90.25}, "sites": [["Cs", "2a", 0, 0, 0], ["Mg", "2b", 0, 0.3331, 0.5], ["V", "2b", 0, 0.6675, 0.5], ["Br", "4c", 0.1295, 0.5052, 0.6852], ["Br", "4c", 0.1735, 0.8137, 0.683], ["Br", "4c", 0.1894, 0.1787, 0.6822]], "relaxed_in": "r²SCAN+U+rVV10 (U = 1 eV on V)", "starting_structure": "a calculated one from the Alexandria database"}, "values": {"electron_mass_mₑ": 7.3, "electron_masses_by_direction_mₑ": {"at 2° from the normal to the bc plane": 4.0, "along b": 6.5, "at 2° from c": "over 50"}, "electron_density_of_states_mass_mₑ": 3.8, "effective_density_of_conduction_states_at_300_K_per_cm3": 1.9e+20, "conduction_bottom_at": "zone-boundary point k = (0, 1, 0)", "distance_to_the_next_conduction_band_of_its_spin_eV": 1.28, "distance_to_the_conduction_bottom_of_the_other_spin_eV": 1.26, "hole_mass_mₑ": 14, "hole_masses_by_direction_mₑ": {"at 4° from a": 9.9, "along b": 10, "at 4° from the normal to the ab plane": 50}, "hole_density_of_states_mass_mₑ": 7.3, "effective_density_of_valence_states_at_300_K_per_cm3": 4.9e+20, "valence_top_at": "zone-boundary point k = (0, 0, 0.5)", "distance_to_the_next_valence_band_of_its_spin_eV": 0.04, "distance_to_the_valence_top_of_the_other_spin_eV": 0.45}, "ground_state": {"method": "r²SCAN+U+rVV10", "program": "dft", "energy_above_hull_meV_per_atom": 54, "magnetic_order": "ferromagnetic", "kind_of_order_is_decided_in_this_method": false}, "notes_on_the_results": {"notes": ["Electrons, whose edge lies at the zone-boundary point k = (0, 1, 0): 4.05 mₑ at 2° from the normal to the bc plane, 6.49 along b and 83 at 2° from c, with a harmonic mean of 7.26. Their density-of-states mass, that of one band with both spins which would hold as many carriers as all their valleys do, is 3.79 mₑ. At the edge's own wavevector, the next band of its spin lies 1.46 eV higher. Among the states within 0.1 eV of the edge, that vertical distance falls to about 1.28 eV. The other spin's edge lies about 1.26 eV higher.", "HSE06 puts the valence top at Γ, so the holes' masses may differ from these.", "The gap of these bands, 1.40 eV, is well under HSE06's, 2.63, but HSE06 can overstate the gaps of such compounds, so either may be the nearer.", "The remaining notes are on the crystal's structure and ground state.", "The crystal's relaxation began in space group P312 with 9 atoms in the primitive cell, and didn't keep that symmetry.", "The magnetic order is undecided, since the lowest states are too close to rank with confidence.", "The gap depends on the order: in r²SCAN+U+rVV10 and on the same k-points, another state, with opposed spins and no net moment, has a gap that is 0.12 eV wider."], "on_the_method": {"known_error": "We have no test on magnets or on bands as narrow as its electrons' and holes', whose masses depend strongly on the functional and the U, and whose real carriers often hop as small polarons."}}, "run_times": {"this_property": ["r²SCAN+U+rVV10 single point with band energies, 6 runs (9 atoms, 144 k-points, spin-polarised): from 16 s (bands at 1 k-point) to 97 s (bands at 320 k-points) on 16 vCPUs (Intel Xeon), summing to 5.7 min.", "BoltzTraP2, band interpolation and Boltzmann transport (9 atoms, 6 bands, 215 irreducible k-points): 7 s on 4 vCPUs (Intel Xeon).", "Together these used 91 vCPU-minutes."]}}